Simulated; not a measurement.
{"formula": "RbLiSnO2", "space_group": "C2/m", "property": "Bader charges", "method": {"name": "r²SCAN+rVV10, with Bader's analysis of the density", "program": "our DFT code", "known_error": "In our tests on over 100 crystals, our DFT code's and VASP's mean charges of an element differed by 0.01 e in the median, and by about 0.3 e at most, in perchlorates, where our DFT code's match a calculation with all the electrons."}, "notes": ["Sites are numbered by element in the order of the structure's list, and are given only where an element's atoms differ by 0.05 e or more.", "A Bader charge is not an oxidation state: in a salt it's usually smaller, and in an alloy it also counts how the atoms share the space.", "Our own script averages the atoms' charges, and gives any maximum of the density on a bond between two like atoms of a non-metal or metalloid to those atoms.", "The values leave out spin–orbit coupling.", "The remaining notes are on the crystal's structure and ground state.", "The gap in r²SCAN+rVV10 is typically 20 to 30% too narrow, by our tests."], "structure": {"cell": {"a": 14.32, "b": 3.36, "c": 9.834, "beta": 129.39}, "sites": [["Rb", "4i", 0.0014, 0, 0.1925], ["Li", "4i", 0.2549, 0, 0.9232], ["Sn", "4i", 0.2993, 0, 0.3407], ["O", "4i", 0.32, 0, 0.7974], ["O", "4i", 0.3276, 0, 0.1638]], "relaxed_in": "r²SCAN+rVV10", "starting_structure": "a calculated one, made by putting other elements into a structure from the Materials Project or the Crystallography Open Database and relaxing it with the learned potential PET-OMat"}, "values": {"mean_charges_e": {"Rb": 0.82, "Li": 0.87, "Sn": 1.19, "O": -1.44}, "charges_of_unlike_sites_e": {"O1": -1.39, "O2": -1.49}, "mean_basin_volumes_Å3": {"Rb": 25.3, "Li": 2.8, "Sn": 28.7, "O": 17.3}}, "ground_state": {"method": "r²SCAN+rVV10", "program": "our DFT code", "energy_above_hull_meV_per_atom": 53, "magnetic_order": "none"}, "run_times": {"this_property": ["Our DFT code, r²SCAN+rVV10 single point with Bader charges (10 atoms, 216 k-points): 13 s on 16 vCPUs (Intel Xeon)."]}}